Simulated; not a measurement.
{"formula": "CdFe2O4", "space_group": "Fd-3m", "property": "surface energy and band edges", "of": {"face": "(3 1 1)", "termination": "half a plane of Fe, with 2 O at 0.53 Å beneath it as cut"}, "method": {"name": "r²SCAN+U (U = 2.5 eV on Fe) on a slab, with HSE06 for the band edges that are marked so", "program": "dft", "known_error": "Magnets with a gap are untested, and on ten faces of other crystals ionisation energies were on average 0.8 eV too low in r²SCAN and 0.4 eV off in HSE06, and up to 1.7 and 1.1 too low. No slab in those tests had a U."}, "notes": ["The slab was started in the crystal's magnetic order, and no other was tried at the face.", "The band edges are the crystal's own, and leave out the face's states in the gap.", "The moments are sizes, for each element's outermost atoms, however deep those lie. Each is within a sphere whose radius is about 0.4 of its atom's shortest bond, so a change in that bond at the face changes the value by that alone.", "The cut leaves half of one plane on each side, and a face that ends in a whole plane can have very different values.", "The cut breaks 14.3 Fe–O (2.04 to 2.05 Å) and 3.2 Cd–O (2.15 Å) bonds per nm², for the two new faces together.", "With a U, the d or f electrons at a face may have several states, and no other was sought.", "The slab is bare and stoichiometric. A learned potential (PET-OMat) chose its cut and starting positions, from which r²SCAN+U relaxed it, with its middle held. A reconstruction may have been missed.", "The remaining notes are on the crystal's structure and ground state.", "In our tests on oxides, the gap in r²SCAN with a U missed measured ones by 0.5 eV on average, and was about as often too wide as too narrow.", "r²SCAN+U can choose the wrong magnetic order, or give one to a crystal that really has none."], "caution": "Some of these results are doubtful; see the notes after them.", "values": {"surface_energy_J_per_m2": 1.26, "ionisation_energy_eV": 5.73, "electron_affinity_eV": 3.33, "ionisation_energy_hse06_eV": 6.35, "electron_affinity_hse06_eV": 2.96, "gap_at_face_eV": 1.08, "filled_surface_states_above_valence_top_eV": 0.44, "empty_surface_states_below_conduction_bottom_eV": 0.88, "tensile_surface_stress_averaged_over_directions_N_per_m": 1.7, "outer_atoms_move_out_from_slab_middle_A": {"Fe": -0.39}, "moment_within_spheres_of_topmost_atoms_μB": {"Fe": 3.52}, "their_moment_within_spheres_in_the_crystal_μB": {"Fe": 4.02}}, "structure": {"origin_choice": 2, "cell": {"a": 8.733}, "sites": [["Cd", "8a", 0.125, 0.125, 0.125], ["Fe", "16d", 0.5, 0.5, 0.5], ["O", "32e", 0.2673, 0.2673, 0.2673]], "relaxed_in": "r²SCAN+U (U = 2.5 eV on Fe)", "starting_structure": "a calculated one from the Materials Project", "slab": {"atoms": 168, "thickness_A": 15.8, "surface_cell": {"a": 10.67, "b": 12.34, "gamma": 106.4}}}, "ground_state": {"method": "r²SCAN+U", "program": "dft", "energy_above_hull_meV_per_atom": 15, "magnetic_order": "antiferromagnetic"}, "notes_on_the_results": {"notes": ["Those differ slightly, which adds to the error of any difference between the runs, and can by itself fail a check.", "Relaxing forms new Cd–O bonds of 2.27 Å in place of severed ones.", "It moves O atoms by up to 1.1 Å, so the values are of a face that has rearranged, and may no longer end as it was cut.", "Another cut of this face gives 1.24 J/m², as the mean of its two sides.", "The remaining notes are on the crystal's structure and ground state.", "In its magnetic order, a distortion strains the crystal by up to 0.5%, which is averaged out in the structure that is given."]}, "run_times": {"this_property": ["The learned potential PET-OMat, first guess at the structure, which DFT may not use (28 atoms): 12 s on 4 vCPUs (Intel Xeon).", "The learned potential PET-OMat, screening and relaxations of candidate slabs, 5 runs: from 1.7 min (at most 96 atoms, 1 face) to 10 min (at most 184 atoms, 2 faces) on 16 vCPUs (AMD EPYC), summing to 23 min.", "r²SCAN+U single point, 21 runs (spin-polarised): from 23 s (28 atoms, 105 k-points) to 16 min (168 atoms, 4 k-points, cell with vacuum) on 16 vCPUs, summing to 1.8 h.", "r²SCAN+U single point, 4 runs (28 atoms, spin-polarised): from 17 s (48 k-points) to 59 s (40 k-points) on 4 vCPUs (AMD EPYC), summing to 2.7 min.", "r²SCAN+U single point, 3 runs (spin-polarised, cell with vacuum): from 15 min (112 atoms, 54 k-points) to 58 min (168 atoms, 30 k-points) on 32 vCPUs, summing to 98 min.", "r²SCAN+U relaxation in a fixed cell, 6 runs (spin-polarised, cell with vacuum): from 4.4 min (112 atoms, 4 k-points, 10 steps) to 77 min (168 atoms, 6 k-points, 15 steps) on 16 vCPUs (AMD EPYC), summing to 1.8 h.", "r²SCAN+U single point with band energies, 3 runs (spin-polarised, cell with vacuum): from 11 min (112 atoms, 15 k-points, bands at 17 k-points) to 28 min (168 atoms, 9 k-points, bands at 14 k-points) on 16 vCPUs (AMD EPYC), summing to 52 min.", "r²SCAN+U single point with band energies (28 atoms, 32 k-points, bands at 1 k-point, spin-polarised): 28 s on 4 vCPUs (AMD EPYC).", "HSE06 single point with band energies (28 atoms, 32 k-points, bands at 3 k-points, spin-polarised): 4.1 min on 16 vCPUs (AMD EPYC).", "HSE06 single point, 3 runs (spin-polarised, cell with vacuum): from 8.3 min (112 atoms, 2 k-points) to 17 min (112 atoms, 4 k-points) on 16 vCPUs (AMD EPYC), summing to 38 min.", "r²SCAN+U single point (84 atoms, 12 k-points, spin-polarised, cell with vacuum): 22 min on 16 vCPUs (AMD EPYC).", "Together these used 148 vCPU-hours.", "These runs were for 7 cuts of its faces together."]}}